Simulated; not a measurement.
{"formula": "GdH9C6O9", "space_group": "P2_1", "property": "a calculation that gave no result", "of": {"calculation": "magnetocrystalline anisotropy", "settings": {"functional": "r2SCAN", "self-consistent": true}}, "method": {"name": "magnetocrystalline anisotropy, for the crystal as relaxed in r²SCAN+rVV10", "program": "dft"}, "notes": ["The remaining notes are on the crystal's structure and ground state.", "The gap in r²SCAN+rVV10 is typically 20 to 30% too narrow, by our tests.", "r²SCAN+rVV10 can choose the wrong magnetic order, or give one to a crystal that really has none."], "caution": "The crystal's structure or ground state is in some doubt; see the notes after the results.", "structure": {"cell": {"a": 8.016, "b": 7.887, "c": 8.386, "beta": 117.45}, "sites": [["Gd", "2a", 0.1587, 0, 0.3149], ["H", "2a", 0.1314, 0.8368, 0.6175], ["H", "2a", 0.1279, 0.7131, 0.966], ["H", "2a", 0.1407, 0.0147, 0.8169], ["H", "2a", 0.2733, 0.4923, 0.6189], ["H", "2a", 0.3495, 0.5571, 0.1739], ["H", "2a", 0.3562, 0.0944, 0.8407], ["H", "2a", 0.3568, 0.4269, 0.0057], ["H", "2a", 0.43, 0.6513, 0.7511], ["H", "2a", 0.4857, 0.8227, 0.3252], ["C", "2a", 0.1154, 0.2075, 0.6301], ["C", "2a", 0.1408, 0.3632, 0.0741], ["C", "2a", 0.2152, 0.0547, 0.7418], ["C", "2a", 0.2632, 0.4942, 0.046], ["C", "2a", 0.404, 0.636, 0.4902], ["C", "2a", 0.4087, 0.5511, 0.6535], ["O", "2a", 0.0364, 0.8775, 0.0197], ["O", "2a", 0.0559, 0.2013, 0.4613], ["O", "2a", 0.0986, 0.3338, 0.7111], ["O", "2a", 0.155, 0.6126, 0.9103], ["O", "2a", 0.2204, 0.249, 0.1876], ["O", "2a", 0.2291, 0.9217, 0.6355], ["O", "2a", 0.2564, 0.7135, 0.3878], ["O", "2a", 0.4408, 0.9329, 0.2667], ["O", "2a", 0.4523, 0.1278, 0.5355]], "relaxed_in": "r²SCAN+rVV10", "starting_structure": "a measured one from the Crystallography Open Database"}, "ground_state": {"method": "r²SCAN+rVV10", "program": "dft", "energy_above_hull_meV_per_atom": 134, "magnetic_order": "ferromagnetic", "kind_of_order_is_decided_in_this_method": false}, "notes_on_the_results": {"notes": ["The anisotropy is not settled, since second variation comes out unstable, and self-consistent runs alone aren't made for an order of so low a symmetry. The finest k-mesh has 27 points, with a smearing of 0.05 eV. An unstable response may be the method's fault, or the calculated collinear order may be no minimum.", "The remaining notes are on the crystal's structure and ground state.", "The magnetic order is undecided, since the lowest states are too close to rank with confidence.", "The gap depends on the order: in r²SCAN+rVV10 and on the same k-points, another state, with opposed spins and no net moment, has a gap that is 0.06 eV wider."]}, "run_times": {"this_calculation": ["r²SCAN single point with force-theorem magnetic anisotropy, stopped by an error, 3 runs (50 atoms, 3×3×3 k-mesh, spin-polarised): 2.0 to 2.7 min each on 16 vCPUs (AMD EPYC), summing to 6.9 min.", "r²SCAN single point (50 atoms, 3×3×3 k-mesh, spin-polarised): 24 s on 16 vCPUs (AMD EPYC).", "pymatgen, Ewald sums of magnetic dipoles: 1 s on 4 vCPUs (AMD EPYC).", "Together these used 1.9 vCPU-hours."]}}